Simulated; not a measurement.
{"formula": "MgZn2Sb2", "space_group": "P-3m1", "property": "band gap", "method": {"name": "HSE06, without phonons or spin–orbit coupling, but for the values that name the coupling", "program": "dft", "known_error": "In our tests HSE06 closed several narrow gaps, of up to 0.3 eV, and an optical one of 0.75 eV. A zero can also be false where the real crystal has a lower symmetry."}, "values": {"band_gap_eV": 0.0, "band_gap_with_spin_orbit_eV": 0.0}, "structure": {"cell": {"a": 4.333, "c": 7.209}, "sites": [["Mg", "1a", 0, 0, 0], ["Zn", "2d", "1/3", "2/3", 0.3802], ["Sb", "2d", "1/3", "2/3", 0.762]], "relaxed_in": "r²SCAN", "starting_structure": "a calculated one from the Materials Project"}, "ground_state": {"method": "r²SCAN", "program": "dft", "energy_above_hull_meV_per_atom": 20, "band_gap_eV": 0.0, "band_gap_with_spin_orbit_eV": 0.0, "magnetic_order": "none"}, "notes_on_the_results": {"notes": ["The valence and conduction bands overlap, by at least 0.35 eV.", "When HSE06 is made self-consistent with spin–orbit coupling, any gap is still under 0.05 eV."]}, "run_times": {"this_property": ["HSE06 single point with band energies (5 atoms, 196 k-points, bands at 3 k-points): 23 s on 16 vCPUs (AMD EPYC).", "HSE06+SOC single point with band energies (5 atoms, 196 k-points, bands at 1 k-point): 1.7 min on 16 vCPUs (AMD EPYC).", "Together these used 34 vCPU-minutes."]}}